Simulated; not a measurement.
{"formula": "Ba2ScGaS5", "space_group": "Cmc2_1", "property": "lattice thermal conductivity", "of": {"temperature_K": 300}, "method": {"name": "the phonons' Boltzmann equation with three-phonon, four-phonon and isotope scattering, and wave-like tunnelling between branches, on forces from r²SCAN+rVV10", "program": "The DFT code, phono3py 4.13 and FourPhonon 1.3, with our own scripts for the force constants", "known_error": "In our test of r²SCAN near 300 K on 44 crystals that are bonded in three dimensions, it lay typically 13% above single crystals' measured values and 50% above polycrystals', and one in ten was off by a factor of 2."}, "notes": ["The crystal is taken as perfectly ordered, and any mixing of its elements on one kind of site, as in a solid solution, would usually lower the conductivity, and greatly if their masses differ widely.", "The conductivity is a mean over directions, for the perfect lattice as it is at 0 K, whether or not that survives to this temperature.", "The force constants were fitted to the forces in 78 randomly displaced supercells, with Born charges found by perturbation theory with r²SCAN.", "The strongest bonds set the cubic forces' share, which says little of a loosely held atom.", "The carriers' medians are weighted by the heat that each mode carries, and that of the free path needn't be the product of the other two. These medians follow whichever modes still carry the heat, so more scattering can raise them.", "The carriers' speed along a direction is only its part that way, and the figures that name no direction are of the mean.", "Branches are counted from the lowest at each wavevector.", "The phonons' mesh has 390 wavevectors, and a listed mode's share of the heat is that of all its equivalent wavevectors together. The modes nearest Γ also stand for the longer waves that the mesh misses, so their shares, and those of the lowest frequencies, depend on the mesh.", "Tunnelling between branches is in the conductivity, and is left out of the shares of the heat and of the medians.", "An element's sites are numbered in the order in which the structure lists them.", "Wavevectors q are in the reciprocal axes of the conventional cell. After ≡ comes the shortest equivalent one.", "The remaining notes are on the crystal's structure and ground state.", "The gap in r²SCAN+rVV10 is typically 20 to 30% too narrow, by our tests."], "structure": {"cell": {"a": 3.939, "b": 17.882, "c": 12.702}, "sites": [["Ba", "4a", 0, 0.1199, 0], ["Ba", "4a", 0, 0.1321, 0.3676], ["Sc", "4a", 0, 0.2083, 0.662], ["Ga", "4a", 0, 0.4392, 0.2514], ["S", "4a", 0, 0.0513, 0.6503], ["S", "4a", 0, 0.2945, 0.0319], ["S", "4a", 0, 0.3141, 0.304], ["S", "4a", 0, 0.3449, 0.6809], ["S", "4a", 0, 0.5002, 0.4036]], "relaxed_in": "r²SCAN+rVV10", "starting_structure": "a calculated one from the Alexandria database"}, "values": {"conductivity_W_per_m_K": 2.8, "conductivity_by_axis_W_per_m_K": {"a": 4.8, "b": 1.4, "c": 2.1}, "isotopically_pure_conductivity_W_per_m_K": 2.8, "conductivity_in_100_nm_grains_W_per_m_K": 1.9, "conductivity_by_axis_within_one_100_nm_grain_W_per_m_K": {"a": 3.6, "b": 0.88, "c": 1.2}, "frequency_below_which_heat_is_carried_in_100_nm_grains_cm-1": {"50%": 59, "90%": 173}, "percent_of_heat_by_the_lowest_three_branches_in_100_nm_grains": 43, "lattice_thermal_diffusivity_mm2_per_s": 1.8, "isochoric_heat_capacity_MJ_per_m3_K": 1.54, "heat_carriers": {"median_free_path_nm": 32, "median_speed_km_per_s": 2.2, "median_lifetime_ps": 13, "percent_of_heat_capacity_that_carries_half_the_heat": 0.99}, "heat_carriers_along_the_best_direction": {"median_speed_km_per_s": 1.6, "median_lifetime_ps": 9.5, "percent_of_heat_capacity_that_carries_half_the_heat": 1.6}, "heat_carriers_along_the_worst_direction": {"median_speed_km_per_s": 1.7, "median_lifetime_ps": 25, "percent_of_heat_capacity_that_carries_half_the_heat": 0.14}, "frequency_below_which_heat_is_carried_cm-1": {"50%": 42, "90%": 126}, "percent_of_heat_by_frequency_cm-1": {"0 to 20": 9, "20 to 40": 36, "40 to 60": 21, "60 to 80": 9, "80 to 100": 8, "100 to 120": 5, "120 to 140": 2, "140 to 160": 1, "160 to 180": 2, "180 to 200": 1, "over 200": 5}, "percent_of_heat_by_branch": {"1": 20, "2": 17, "3": 20, "4": 6, "5": 4, "6": 2, "7 to 54": 30}, "modes_that_carry_the_most_heat": [{"branch": 3, "at": "q = (0, 0, 1/5)", "equivalent_wavevectors": 2, "frequency_cm-1": 22, "speed_km_per_s": 4.1, "lifetime_ps": 86, "percent_of_heat": 4.0}, {"branch": 3, "at": "q = (1/13, 0, 0)", "equivalent_wavevectors": 2, "frequency_cm-1": 33, "speed_km_per_s": 4.8, "lifetime_ps": 43, "percent_of_heat": 3.7}, {"branch": 1, "at": "q = (1/13, 0, 1/5)", "equivalent_wavevectors": 4, "frequency_cm-1": 21, "speed_km_per_s": 2.5, "lifetime_ps": 76, "percent_of_heat": 2.8}, {"branch": 2, "at": "q = (1/13, 1/3, 1/5)", "equivalent_wavevectors": 8, "frequency_cm-1": 26, "speed_km_per_s": 2.4, "lifetime_ps": 39, "percent_of_heat": 2.3}, {"branch": 3, "at": "q = (0, 1/3, 1/5)", "equivalent_wavevectors": 4, "frequency_cm-1": 33, "speed_km_per_s": 3.7, "lifetime_ps": 29, "percent_of_heat": 2.3}, {"branch": 3, "at": "q = (1/13, 1/3, 0)", "equivalent_wavevectors": 4, "frequency_cm-1": 42, "speed_km_per_s": 4.4, "lifetime_ps": 18, "percent_of_heat": 2.1}, {"branch": 2, "at": "q = (0, 1/3, 0)", "equivalent_wavevectors": 2, "frequency_cm-1": 17, "speed_km_per_s": 2.7, "lifetime_ps": 70, "percent_of_heat": 1.9}, {"branch": 1, "at": "q = (1/13, 0, 0)", "equivalent_wavevectors": 2, "frequency_cm-1": 18, "speed_km_per_s": 2.8, "lifetime_ps": 63, "percent_of_heat": 1.9}], "heat_capacity_weighted_anharmonic_linewidth_percent_of_frequency": 1.6, "cubic_forces_at_classical_thermal_displacements_percent_of_harmonic": 19, "four_phonon_percent_of_heat_carrying_phonons_scattering": 6, "tunnelling_percent_of_conductivity": 5}, "ground_state": {"method": "r²SCAN+rVV10", "program": "dft", "energy_above_hull_meV_per_atom": 17, "magnetic_order": "none"}, "notes_on_the_results": {"notes": ["The conductivity would be 7% higher without four-phonon scattering, and 3% lower in the relaxation-time approximation.", "Our own correction for the longest sound waves, which phono3py's mesh samples poorly, gives 14% of the conductivity.", "The grains' walls are taken to scatter every phonon. The conductivity in grains includes 0.13 W/(m K) of tunnelling, which was calculated again with the walls' scattering added to the modes' widths. The values by axis within one grain include tunnelling.", "Tunnelling isn't calculated again for the mean values without four-phonon scattering and with one isotope of each element, but is held at 0.13 W/(m K).", "By the fitted force constants, the lowest optical mode at Γ is 46 cm⁻¹, with 49% of its kinetic energy on Ba (29% on Ba1 and 20% on Ba2), 31% on S (11% on S1) and 13% on Ga; and the lowest mode of the waves that double the cell, at the zone-boundary point q = (1, 0, 0) ≡ (0, 1, 0), is 28 cm⁻¹, moving the atoms mostly along c, with 68% of its kinetic energy on Ba (40% on Ba2 and 29% on Ba1) and 20% on S. Under 40 cm⁻¹ the fit can be off by tens of cm⁻¹, and can hide a weak instability. A mode can be low because its atoms are heavy, so these shares needn't show which atom is held most loosely.", "A separate calculation of its harmonic spectrum, by frozen waves, found no imaginary mode at its own wavevectors."]}, "run_times": {"this_property": ["Drawing of randomly displaced supercells: 2 s on 4 vCPUs (Intel Xeon).", "r²SCAN+rVV10 single point, 82 runs: from 11 s (72 atoms, 4 k-points) to 41 s (90 atoms, 12 k-points) on 16 vCPUs (AMD EPYC), summing to 25 min.", "r²SCAN DFPT permittivity and Born charges with their ground state (18 atoms, 40 k-points, further k-points of its own for the field's response): 28 s on 16 vCPUs (AMD EPYC).", "phono3py and FourPhonon, phonon Boltzmann transport with three-phonon scattering and randomly sampled four-phonon processes, after a fit of force constants to given forces (18 atoms, 390 three-phonon q-points): 8.9 min on 16 vCPUs (AMD EPYC).", "Together these used 9.2 vCPU-hours."]}}